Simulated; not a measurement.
{"formula": "Na2Y2NpS6", "space_group": "C2/m", "property": "band gap", "method": {"name": "HSE06, without phonons or spin–orbit coupling", "program": "dft", "known_error": "We have no test on such magnets, and in our tests on four magnetic dioxides of actinides HSE06 missed the measured gap by 0.3 eV on average."}, "notes": ["Whether the gap is direct is judged in the zone of the magnetic cell, which is twice as large as the crystal's primitive cell and folds its bands.", "Spin–orbit coupling, which is left out, splits a partly filled f shell, and may change this gap markedly.", "The remaining notes are on the crystal's structure and ground state.", "A partly filled 5f shell has several states in r²SCAN, and a calculation can end in one that is up to 0.1 eV per atom above the lowest, with another gap and another ranking of the magnetic orders.", "The ground state's moments on neptunium are the spins alone, without the orbital moments that spin–orbit coupling brings. The real moments on neptunium, and their order, may be quite different, or they may vanish.", "r²SCAN puts the filled 5f levels of neptunium too high and the empty ones too low, so the real gap may be much wider than r²SCAN's.", "r²SCAN+rVV10 can choose the wrong magnetic order, or give one to a crystal that really has none."], "structure": {"cell": {"a": 6.89, "b": 11.896, "c": 6.941, "beta": 109.29}, "sites": [["Na", "4g", 0, 0.1689, 0], ["Y", "4h", 0, 0.3345, 0.5], ["Np", "2c", 0, 0, 0.5], ["S", "4i", 0.2499, 0, 0.2741], ["S", "8j", 0.2379, 0.1662, 0.7255]], "relaxed_in": "r²SCAN+rVV10", "starting_structure": "a calculated one from the Alexandria database"}, "values": {"band_gap_eV": 2.97, "gap_type": "indirect", "least_direct_gap_eV": 3.06, "band_gap_with_spin_orbit_eV": null}, "ground_state": {"method": "r²SCAN+rVV10", "program": "dft", "energy_above_hull_meV_per_atom": 34, "band_gap_eV": 1.52, "band_gap_with_spin_orbit_eV": 1.37, "magnetic_order": "antiferromagnetic"}, "notes_on_the_results": {"notes": ["HSE06 with spin–orbit coupling isn't set up here for magnets. The change that the coupling makes in r²SCAN+rVV10 would leave a gap of 2.82 eV, but what it does to this partly filled shell there needn't hold in HSE06."]}, "run_times": {"this_property": ["HSE06 single point with band energies (22 atoms, 18 k-points, bands at 4 k-points, spin-polarised): 14 min on 16 vCPUs (Intel Xeon).", "HSE06 single point with band energies (22 atoms, 18 k-points, bands at 4 k-points, spin-polarised): 7.0 min on 32 vCPUs (Intel Xeon).", "PBEsol+U single point, 2 runs (22 atoms, 9 k-points, spin-polarised): 20 to 60 s each on 4 vCPUs (Intel Xeon).", "PBEsol+U single point (22 atoms, 9 k-points, spin-polarised): 31 s on 16 vCPUs (AMD EPYC).", "PBEsol+U search for the lowest filling of the orbitals (22 atoms, 9 k-points, spin-polarised, light settings): 57 s on 4 vCPUs (AMD EPYC).", "Together these used 7.7 vCPU-hours."]}}